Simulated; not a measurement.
{"formula": "CrP2", "space_group": "Cmc2_1", "property": "relaxed structure and formation energy", "method": {"name": "r²SCAN", "program": "dft", "known_error": "On compounds other than oxides and halides in our tests, it missed measured formation enthalpies by 0.06 eV per atom and volumes by 1.6% on average. Its competing phases and elements may have used any of our builds. Put on one zero, their energies agreed within 0.13 meV per atom in nine of ten, but about one magnetic run in fifty ended in another state."}, "notes": ["A learned potential took the relaxation's first steps, and DFT finished it. No distortion of lower symmetry was looked for, except any that an order of spins or orbitals brings, so the crystal may be unstable against one.", "The hull is built from a list of measured and predicted phases of these elements, in the same method. Most of those were relaxed by a learned potential and then loosely by DFT, which in a few left the potential's cell as it was.", "In our tests the cohesive energies of 22 transition metals missed by 0.4 eV per atom on average, and a compound carries its elements' errors in proportion.", "A label such as P1 counts that element's sites, in the structure's order.", "The formation energy is relative to antiferromagnetic bcc Cr and black P (measured enthalpies usually start from red P or else from white P, which lies higher).", "r²SCAN puts the magnetic metals Cr, Fe and Co too low in energy beside many of their compounds, so one that has been made can seem unstable, most of all where that element is among its competing phases. In our tests, the formation energies of CoSb, Co₂P, Zr₂Co, HfCo₂, FeGe, FeSi and Cr₃Si lay about 0.1 to 0.2 eV per atom above measured ones, but those of Pt's alloys with Cr or Fe (CrPt₃, FePt, FePt₃ and Fe₃Pt) lay about as far below."], "caution": "Some of these results are doubtful; see the notes after them.", "values": {"formation_energy_eV_per_atom": -0.334, "energy_above_hull_meV_per_atom": 96, "cohesive_energy_eV_per_atom": 3.75, "band_gap_eV": 0.0, "states_at_fermi_level_per_eV_per_atom": 0.07, "unenhanced_sommerfeld_coefficient_mJ_per_K2_per_mol_of_atoms": 0.18, "density_g_per_cm3": 4.93, "volume_Å3_per_atom": 12.78, "magnetic_order": "none", "dimensions_of_bonding": 3, "is_polar": true, "nearest_neighbours_Å": {"P–P": 2.16, "Cr–P": 2.34}, "neighbours": {"Cr": "7 P at 2.34 to 2.39 Å and 2 Cr at 2.94 Å", "P1": "1 P at 2.16 Å and 3 Cr (2 at 2.37 and 1 at 2.39 Å)", "P2": "1 P at 2.16 Å and 4 Cr (2 at 2.34 and 2 at 2.36 Å)"}, "lowest_mixture_of_other_formulas": [{"formula": "CrP4", "space_group": "Cc", "share_of_atoms": 0.556, "formation_energy_eV_per_atom": -0.318, "structure_is_by_analogy": true}, {"formula": "CrP", "space_group": "Pnma", "share_of_atoms": 0.444, "formation_energy_eV_per_atom": -0.571, "structure_is_from": "the Materials Project"}], "energy_above_that_mixture_meV_per_atom": 96}, "structure": {"cell": {"a": 2.942, "b": 10.762, "c": 4.844}, "sites": [["Cr", "4a", 0, 0.0949, 0], ["P", "4a", 0, 0.298, 0.1994], ["P", "4a", 0, 0.4339, 0.8702]], "relaxed_in": "r²SCAN", "before_relaxation": {"source": "a guess, made by putting other elements into another crystal's structure, and relaxing or resizing it with learned potentials", "space_group": "Cmc2_1", "cell": {"a": 2.96, "b": 10.72, "c": 4.843}, "sites": [["Cr", "4a", 0, 0.095, 0], ["P", "4a", 0, 0.2986, 0.2014], ["P", "4a", 0, 0.4332, 0.8685]]}}, "notes_on_the_results": {"notes": ["The states at the Fermi level are averaged over about 0.1 eV. Its bands overlap so little that this average may be what gives it most of them, so they and the Sommerfeld coefficient are only rough.", "Through its 7 P, Cr shares faces with 2 Cr, edges with 2 Cr, and corners with 8 Cr.", "Another structure of this formula, one built by analogy with a form of CrSb₂, in space group Pnnm, lies 85 meV per atom below the crystal. That structure has a formation energy of −0.419 eV per atom and 15.1 Å³ per atom, and is listed with 6 atoms in its primitive cell. On its own mesh of k-points, that structure's gap is 0.3 eV in r²SCAN (a full calculation may find another magnetic order, and a gap that differs by about 1 eV).", "Another structure of this formula, a measured one (COD 2107004) in space group C2/m, lies 17 meV per atom below the crystal.", "The relaxed crystal is itself among the listed phases, one built by analogy with a form of WP₂.", "This is the lowest state found from 15 collinear starts. With the two compared states relaxed and with the full k-points, this state lies 202 meV per Cr below parallel spins.", "It has no gap, as the valence and conduction bands overlap, by at least 0.20 eV.", "Its bands, in r²SCAN, touch or overlap only slightly, and that functional can close a real gap."]}, "run_times": {"relaxation_and_ground_state": ["The learned potential PET-OMat, first guess at the structure, which DFT may not use (6 atoms): 12 s on 4 vCPUs (AMD EPYC).", "r²SCAN single point, 13 runs: from 11 s (6 atoms, 480 k-points, light settings) to 35 s (12 atoms, 240 k-points, spin-polarised, light settings) on 4 vCPUs, summing to 4.5 min.", "r²SCAN single point, 7 runs (12 atoms, spin-polarised, light settings): from 7 s (240 k-points) to 14 s (192 k-points) on 16 vCPUs, summing to 78 s.", "r²SCAN relaxation (6 atoms, 560 k-points, 7 steps): 26 s on 4 vCPUs (Intel Xeon).", "r²SCAN relaxation, 3 runs (spin-polarised): from 13 s (6 atoms, 480 k-points, 7 steps) to 78 s (12 atoms, 240 k-points, 13 steps) on 16 vCPUs (Intel Xeon), summing to 2.8 min.", "r²SCAN single point with band energies, 2 runs (6 atoms, 600 k-points): 5 s (bands at 452 k-points) and 21 s (bands at 1,568 k-points) on 16 vCPUs.", "r²SCAN single point with band energies, 2 runs (6 atoms, 600 k-points): 7 s (bands at 17 k-points) and 7 s (bands at 11 k-points) on 4 vCPUs (AMD EPYC).", "Together these used 93 vCPU-minutes."]}}